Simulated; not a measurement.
{"property": "migration barrier, by several methods", "host": "YF3", "host_structure": "orthorhombic", "defect": "interstitial O", "charge": -2, "unpaired_electrons": 0, "definition": "The highest point of the lowest path that was found on which the guest can travel without end in at least one direction, counted from the defect's lowest form (a form is a relaxed local minimum), at a fixed charge and spin. As for diffusion in equilibrium, the path needn't pass through that form, though a guest that starts there has to get out of it first. The guest may take a host atom's site while that atom stays beside it (within 3.3 Å for the lowest form, unless the path has a lower one, and about 4.6 Å on the way, or 0.3 Å more in the larger cell). It leaves out the energy to form the defect, and any trapping at others. That path is r²SCAN's, for travel within the (1 0 0) plane. A rough first look in r²SCAN tried the charges +2, 0 and −2. This one was taken as the lowest of those over part of the gap. It needn't be the stable one at a given Fermi level.", "in_every_method": "The structures are r²SCAN's, in fixed supercells on the host's r²SCAN lattice, and the other methods' values are at those. A method shares the doubts of those that it builds on. There is no zero-point, thermal or spin–orbit term, and the two functionals have no added dispersion term. The values are for supercells with no spin polarisation, and a state with opposite moments on two parts of the defect can be lower. A charged cell has a uniform background, and no correction, which would nearly cancel in a barrier.", "check_against_measurements": "Only the two functionals were set against measurements of anything like this defect. The search can miss a lower form or path, which no later method would mend, and a measured barrier can include trapping or be along a harder direction.", "methods": [{"method": "r²SCAN", "program": "dft", "how": "Plane-wave PAW DFT, on the host's r²SCAN lattice, with the supercell fixed and all atoms free. Forms were relaxed from many starts and joined by climbing-image elastic bands, in r²SCAN at 420 eV, in 64 sites with one mean-value k-point. The search then went on from its low forms and hops in 256 sites with the Γ point. In all it took 245 relaxations and 163 bands in r²SCAN. r²SCAN's barrier is from single points on the deciding structures, at 520 eV with one mean-value k-point. Those runs were made earlier, and aren't among the times below.", "known_error": "It missed 10 loosely measured barriers of interstitials, most in nitrides, by 0.43 eV on average (at worst 1.15 too low).", "barrier_eV": 0.98}, {"method": "HSE06", "program": "dft", "how": "r²SCAN's value, plus the change from r²SCAN to HSE06 in self-consistent single points, in 64 sites at 520 eV with one mean-value k-point.", "known_error": "With its own structures it did about as well as r²SCAN on those.", "barrier_eV": 0.95}, {"method": "RPA+ on r²SCAN's orbitals", "program": "dft", "how": "r²SCAN's value, plus the change from r²SCAN to exact exchange with random-phase correlation and a local short-range correction, evaluated once on r²SCAN's orbitals. That is for the whole cell of 64 sites at 500 eV, without the cores' correlation, at the one k-point (½, ½, 0).", "known_error": "It wasn't checked on this sort of defect, and was no nearer than r²SCAN to other guests' measured barriers. Another k-point moved its change by up to 0.24 eV in a test with a small gap, and by 0.03 or less in four others.", "barrier_eV": 1.02, "each_run_with_its_scf": ["7.6 minutes on 32 vCPUs, with 14 GiB", "7.1 minutes on 32 vCPUs, with 14 GiB"]}, {"method": "RPA+ on HSE06's orbitals", "program": "dft", "how": "HSE06's value, plus the change from HSE06 to exact exchange with random-phase correlation and a local short-range correction, evaluated once on HSE06's orbitals. That is for the whole cell of 64 sites at 500 eV, without the cores' correlation, at the one k-point (½, ½, 0).", "known_error": "It wasn't checked on this sort of defect, and was no nearer than r²SCAN to other guests' measured barriers. Other k-points moved its change by up to 0.05 eV in five hops in Si and Ge.", "barrier_eV": 1.03, "each_run_with_its_scf": ["9.1 minutes on 32 vCPUs, with 20 GiB", "9.3 minutes on 32 vCPUs, with 20 GiB"]}, {"method": "CCSD(T) embedded in RPA+", "program": "dft", "how": "The value in RPA+ on HSE06's orbitals, plus the change when coupled cluster with singles, doubles and perturbative triples replaces it for a region around the defect, in the same cell and at the same k-point. It keeps about 8 to 11 virtual natural orbitals for each occupied one, with an MP2 correction for more. The rest of the crystal stays in RPA+.", "known_error": "It wasn't checked on this sort of defect, and was no nearer than r²SCAN to other guests' measured barriers. A larger region or more virtual orbitals moved it by up to 0.03 eV in five simple closed-shell hops.", "why_null": "It wasn't run, since a region of whole shells, with all the nearest neighbours of the atoms that change, would have over about 48 occupied orbitals, the limit that was set for these machines' memory.", "barrier_eV": null}], "structures": {"about": "r²SCAN's places in the smaller cell, in Å, of the atoms near the change, at the minimum and then at the saddle, where like atoms are paired by nearness. The saddle needn't lie beside the minimum, so the arrows needn't show a single hop, and an atom's periodic image may be nearer to the guest than the place that is shown.", "unit_cell_ang": [[6.374, 0.0, 0.0], [0.0, 6.862, 0.0], [0.0, 0.0, 4.377]], "supercell_ang": [[6.374, 6.862, 0.0], [-6.374, 6.862, 0.0], [-6.374, 0.0, 8.754]], "atoms": ["O 0.00 0.00 0.00 → 0.12 0.80 1.29", "F -2.52 0.12 -1.07 → -2.56 -1.14 -0.91", "F -2.06 -1.94 -0.38 → -0.27 -0.62 -0.59", "F -1.00 1.02 2.43 → -1.57 0.98 3.00", "Y 0.29 2.18 -0.48 → 0.22 2.20 -0.28", "Y -4.31 -1.15 -0.06 → -4.46 -1.20 0.04", "Y -1.15 -1.12 1.56 → -1.08 -0.93 1.73", "Y -2.90 2.29 2.19 → -3.00 2.29 2.08", "Y -1.10 -1.00 -2.28 → -1.13 -1.10 -2.61", "F -4.47 1.07 -0.84 → -4.25 1.01 -0.84", "Y 1.94 -1.09 -0.02 → 1.86 -1.09 0.02", "F -2.93 0.22 -3.32 → -3.04 0.19 -3.08", "F 0.24 -2.52 0.36 → 0.18 -2.60 0.50", "Y 0.28 2.32 3.86 → 0.26 2.23 3.68", "F -3.26 -2.41 1.57 → -2.95 -2.34 1.36", "F 1.15 -1.19 -2.16 → 1.23 -1.22 -2.28", "F -1.93 2.30 4.47 → -1.71 2.50 4.77", "Y -2.88 2.21 -2.15 → -2.91 2.32 -2.22", "F -0.78 1.27 -2.23 → -0.99 1.15 -2.00", "F 1.28 2.28 1.54 → 1.50 2.81 1.54", "F -3.11 0.14 1.37 → -3.10 0.16 1.28", "F -0.85 -3.35 -1.98 → -0.96 -3.20 -1.79", "F -2.17 -1.13 3.72 → -2.16 -1.28 3.77", "F 0.08 0.14 4.64 → 0.12 0.10 4.60", "F -2.96 -2.32 -2.92 → -3.06 -2.41 -3.02", "F -1.00 3.55 2.41 → -1.07 3.49 2.34", "F 1.01 -1.12 2.33 → 1.10 -1.29 2.39", "F -1.93 2.32 0.12 → -2.07 2.31 0.04", "F -4.22 -3.32 -0.82 → -4.27 -3.30 -0.83", "F 2.24 1.04 -0.86 → 2.06 0.98 -0.84", "F -1.96 -4.58 0.13 → -1.94 -4.59 0.11", "F -4.18 0.99 3.57 → -4.22 0.96 3.52", "F 2.13 1.01 3.50 → 2.20 1.03 3.51", "F -5.30 -1.14 -2.12 → -5.38 -1.11 -2.06", "F -3.07 0.16 5.74 → -3.04 0.19 5.70", "F 3.27 0.17 1.34 → 3.25 0.20 1.34", "Y -2.84 -4.52 -2.18 → -2.89 -4.54 -2.15", "F -0.98 -3.30 2.40 → -0.96 -3.29 2.54"]}, "run_times": ["r²SCAN single point, in the DFT code, 2 runs (65 atoms): 8 to 9 s each on 16 vCPUs (AMD EPYC).", "HSE06 single point, in the DFT code, 2 runs (65 atoms): 25 to 30 s each on 16 vCPUs (AMD EPYC).", "RPA+ single point on r²SCAN's orbitals, in the DFT code, 2 runs (65 atoms): 426 to 459 s each on 32 vCPUs (AMD EPYC).", "RPA+ single point on HSE06's orbitals, in the DFT code, 2 runs (65 atoms): 548 to 558 s each on 32 vCPUs (AMD EPYC)."]}